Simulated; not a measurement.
{"series": "Bi at the interfaces of Mo (bcc)", "what_changes": "the other material or the faces that meet", "about": "These values are gathered from the members' own records, and the series may have further members that aren't given here. A pair of members is compared in the methods that have both. The methods disagree on it if two put it in opposite orders, each by more than any stated margin, and it's otherwise too close to tell if one is within that margin. Signs are counted likewise. A percentage is null where the mean size is within the margin. Agreement between methods doesn't show that they're right.", "quantities": [{"quantity": "segregation energy, in eV: the guest's lowest form at the interface less its lowest in the bulk, so negative where it's bound", "methods_and_checks": ["r²SCAN relaxations, from a learned potential's search, with the other methods as single points on those structures, scaled to their own lattices. They're at 0 K, with one guest in a small periodic cell. In our tests on 6 cases at interfaces, twice the area moved the lowest segregation energy by 0.04 eV on average (8% of the mean size, and at most 0.11 eV), and the change in the work of separation by 0.07 eV on average (8% of the mean size, and at most 0.18 eV). Harder searches on other potentials found a form over 0.05 eV lower, in the bulk or at the interface, in none of 20 random cases, and on the faces in 4 of 20. None of those tests had a compound wire or SiO2. Too few measurements could be compared to pass or fail our segregation energies at interfaces. Against the only one, a loosely measured enthalpy at Al's interface with Al₂O₃, r²SCAN bound the guest too weakly, by 57% of the measured size."], "members": [{"member": "coincidence interface of Mo(110) with Al-terminated α-Al2O3(0001)", "r²SCAN": -2.1, "PBEsol": -1.9, "RPBE": -1.89}, {"member": "coincidence interface of Mo(001) with TiN(001)", "r²SCAN": -2.11, "PBEsol": -1.73, "RPBE": -1.99}, {"member": "coincidence interface of Mo(110) with TiN(001)", "r²SCAN": -1.21, "PBEsol": -1.26, "RPBE": -1.23}, {"member": "coincidence interface of Mo(110) with Ru(0001)", "r²SCAN": -0.84, "PBEsol": -0.8, "RPBE": -0.8}, {"member": "coincidence interface of Mo(110) with Ti-terminated TiN(111)", "r²SCAN": -1.21, "PBEsol": -1.19, "RPBE": -1.13}, {"member": "coincidence interface of Mo(110) with N-terminated TiN(111)", "r²SCAN": -0.61, "PBEsol": -0.62, "RPBE": -0.6}, {"member": "coincidence interface of Mo(110) with bcc Ta(110)", "note": "One added Mo atom has entered the first layer of Ta, so this interface isn't quite sharp, and further mixing wasn't tried.", "r²SCAN": -0.3, "PBEsol": -0.19, "RPBE": -0.19}, {"member": "coincidence interface of Mo(110) with O-terminated α-quartz SiO2(0001)", "r²SCAN": -1.88, "PBEsol": -1.97, "RPBE": -1.64}], "agreement": {"margin": 0.05, "all methods": {"on_each_member's_sign": {"agree": 8, "disagree": 0}, "on_each_pair's_order": {"agree": 24, "disagree": 3, "too_close_to_tell": 1}}, "PBEsol against r²SCAN": {"on_each_member's_sign": {"agree": 8, "disagree": 0}, "on_each_pair's_order": {"agree": 24, "disagree": 2, "too_close_to_tell": 2}, "mean_difference": 0.075, "mean_absolute_difference_as_percent_of_the_mean_size": 8.8, "mean_absolute_difference_in_changes_between_members_as_percent_of_their_mean_size": 21.2}, "RPBE against r²SCAN": {"on_each_member's_sign": {"agree": 8, "disagree": 0}, "on_each_pair's_order": {"agree": 26, "disagree": 0, "too_close_to_tell": 2}, "mean_difference": 0.0988, "mean_absolute_difference_as_percent_of_the_mean_size": 8.1, "mean_absolute_difference_in_changes_between_members_as_percent_of_their_mean_size": 13.3}}}, {"quantity": "change in the ideal work of separation, in eV for each guest, when the interface is parted into two free faces, with the guest on the face of the wire", "methods_and_checks": ["r²SCAN relaxations, from a learned potential's search, with the other methods as single points on those structures, scaled to their own lattices. They're at 0 K, with one guest in a small periodic cell. In our tests on 6 cases at interfaces, twice the area moved the lowest segregation energy by 0.04 eV on average (8% of the mean size, and at most 0.11 eV), and the change in the work of separation by 0.07 eV on average (8% of the mean size, and at most 0.18 eV). Harder searches on other potentials found a form over 0.05 eV lower, in the bulk or at the interface, in none of 20 random cases, and on the faces in 4 of 20. None of those tests had a compound wire or SiO2. This sort missed its lab check, of the sign of a guest's effect on adhesion. With the guest in the lowest form that counted on either face, r²SCAN (in some cases r²SCAN+rVV10) had the right sign in 12 of 13 cases where it lowers a measured adhesion, and in 6 of 11 where it raises one (3 of 11 before we found values on oxides' faces unsound, and stopped counting them). With the guest kept on the wire's face those were 9 of 13 and 9 of 11. Most of the measurements are loose, and a bare face can be far more reactive than a real one."], "members": [{"member": "coincidence interface of Mo(110) with Al-terminated α-Al2O3(0001)", "r²SCAN": -3.1, "PBEsol": -3.11, "RPBE": -3.04}, {"member": "coincidence interface of Mo(110) with Ru(0001)", "r²SCAN": -3.33, "PBEsol": -3.15, "RPBE": -3.28}, {"member": "coincidence interface of Mo(110) with bcc Ta(110)", "note": "One added Mo atom has entered the first layer of Ta, so this interface isn't quite sharp, and further mixing wasn't tried. The site that is left empty held a loosely bound atom. The value with the guest on the Ta includes that gain, while those of guests that leave no site empty don't.", "r²SCAN": -4.92, "PBEsol": -4.91, "RPBE": -4.81}], "agreement": {"margin": 0.05, "all methods": {"on_each_member's_sign": {"agree": 3, "disagree": 0}, "on_each_pair's_order": {"agree": 2, "disagree": 0, "too_close_to_tell": 1}}, "PBEsol against r²SCAN": {"on_each_member's_sign": {"agree": 3, "disagree": 0}, "on_each_pair's_order": {"agree": 2, "disagree": 0, "too_close_to_tell": 1}, "mean_difference": 0.06, "mean_absolute_difference_as_percent_of_the_mean_size": 1.8, "mean_absolute_difference_in_changes_between_members_as_percent_of_their_mean_size": 10.4}, "RPBE against r²SCAN": {"on_each_member's_sign": {"agree": 3, "disagree": 0}, "on_each_pair's_order": {"agree": 3, "disagree": 0}, "mean_difference": 0.0733, "mean_absolute_difference_as_percent_of_the_mean_size": 1.9, "mean_absolute_difference_in_changes_between_members_as_percent_of_their_mean_size": 3.3}}}, {"quantity": "change in the ideal work of separation, in eV for each guest, when the interface is parted into two free faces, with the guest on the face of the other material", "methods_and_checks": ["r²SCAN relaxations, from a learned potential's search, with the other methods as single points on those structures, scaled to their own lattices. They're at 0 K, with one guest in a small periodic cell. In our tests on 6 cases at interfaces, twice the area moved the lowest segregation energy by 0.04 eV on average (8% of the mean size, and at most 0.11 eV), and the change in the work of separation by 0.07 eV on average (8% of the mean size, and at most 0.18 eV). Harder searches on other potentials found a form over 0.05 eV lower, in the bulk or at the interface, in none of 20 random cases, and on the faces in 4 of 20. None of those tests had a compound wire or SiO2. This sort missed its lab check, of the sign of a guest's effect on adhesion. With the guest in the lowest form that counted on either face, r²SCAN (in some cases r²SCAN+rVV10) had the right sign in 12 of 13 cases where it lowers a measured adhesion, and in 6 of 11 where it raises one (3 of 11 before we found values on oxides' faces unsound, and stopped counting them). With the guest kept on the wire's face those were 9 of 13 and 9 of 11. Most of the measurements are loose, and a bare face can be far more reactive than a real one."], "members": [{"member": "coincidence interface of Mo(110) with Ru(0001)", "r²SCAN": -3.28, "PBEsol": -3.15, "RPBE": -3.19}, {"member": "coincidence interface of Mo(110) with bcc Ta(110)", "note": "One added Mo atom has entered the first layer of Ta, so this interface isn't quite sharp, and further mixing wasn't tried. The site that is left empty held a loosely bound atom. The value with the guest on the Ta includes that gain, while those of guests that leave no site empty don't.", "r²SCAN": -4.88, "PBEsol": -4.76, "RPBE": -4.74}], "agreement": {"margin": 0.05, "all methods": {"on_each_member's_sign": {"agree": 2, "disagree": 0}, "on_each_pair's_order": {"agree": 1, "disagree": 0}}, "PBEsol against r²SCAN": {"on_each_member's_sign": {"agree": 2, "disagree": 0}, "on_each_pair's_order": {"agree": 1, "disagree": 0}, "mean_difference": 0.125, "mean_absolute_difference_as_percent_of_the_mean_size": 3.1, "mean_absolute_difference_in_changes_between_members_as_percent_of_their_mean_size": 0.6}, "RPBE against r²SCAN": {"on_each_member's_sign": {"agree": 2, "disagree": 0}, "on_each_pair's_order": {"agree": 1, "disagree": 0}, "mean_difference": 0.115, "mean_absolute_difference_as_percent_of_the_mean_size": 2.8, "mean_absolute_difference_in_changes_between_members_as_percent_of_their_mean_size": 3.1}}}]}